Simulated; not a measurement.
{"formula": "NaLiHSiB3O8", "space_group": "P2_1/c", "property": "formation and cohesive energy", "units": {"formation energy": "eV per atom", "cohesive energy": "eV per atom"}, "notes": ["The measured volume is a single paper's, mostly at room temperature, and other papers' can differ from it by 1 or 2%.", "These energies are for 0 K, without zero-point motion, and without spin–orbit coupling unless their method names it.", "The starting structure is a measured one from the Crystallography Open Database, with 60 atoms in the primitive cell.", "A method without structure_from relaxed the crystal itself. Its time sums all of its runs on this crystal, with any search of magnetic orders. A method with structure_from starts from that ground state, whose runs its time leaves out, and so does one with relaxed_again_from, which then relaxes the crystal by its own method. Runs on elements and free atoms, which many crystals share, are mostly left out too. Machines differ, so like runs' times can differ severalfold. K-points are counted before symmetry."], "calculated": {"the local density approximation": [{"method": "LDA", "program": "our DFT code", "notes": ["Its PAW files were made for PBE, and in tests two programs' LDA formation energies typically differed by 0.01 eV per atom, and by 0.02 in oxides."], "values": {"formation energy": -2.647}, "volume_above_measured_percent": -4.8, "vCPU_hours": 0.51, "longest_run": "Our DFT code, LDA single point with band energies (60 atoms, 18 k-points, bands at 54 k-points): 34 s on 16 vCPUs (Intel Xeon)"}], "GGAs": [{"method": "BLYP", "program": "our DFT code", "values": {"formation energy": -2.427}, "volume_above_measured_percent": 5.9, "vCPU_hours": 0.85, "longest_run": "Our DFT code, BLYP single point (60 atoms, 18 k-points, spin-polarised): 60 s on 16 vCPUs (Intel Xeon)"}, {"method": "PBE", "program": "our DFT code", "values": {"formation energy": -2.339}, "volume_above_measured_percent": 3.8, "vCPU_hours": 0.59, "longest_run": "Our DFT code, PBE single point with band energies (60 atoms, 18 k-points, bands at 7 k-points): 29 s on 16 vCPUs (AMD EPYC)"}, {"method": "PBEsol", "program": "our DFT code", "values": {"formation energy": -2.411}, "volume_above_measured_percent": 0.2, "vCPU_hours": 0.86, "longest_run": "Our DFT code, PBEsol single point with band energies (60 atoms, 18 k-points, bands at 72 k-points): 90 s on 16 vCPUs (Intel Xeon)"}, {"method": "revPBE", "program": "our DFT code", "values": {"formation energy": -2.216}, "volume_above_measured_percent": 7.9, "vCPU_hours": 0.53, "longest_run": "Our DFT code, revPBE single point with band energies (60 atoms, 18 k-points, bands at 55 k-points): 32 s on 16 vCPUs (AMD EPYC)"}, {"method": "RPBE", "program": "our DFT code", "values": {"formation energy": -2.208}, "volume_above_measured_percent": 8.6, "vCPU_hours": 0.55, "longest_run": "Our DFT code, RPBE single point with band energies (60 atoms, 18 k-points, bands at 57 k-points): 32 s on 16 vCPUs (Intel Xeon)"}], "GGAs with dispersion forces": [{"method": "BEEF-vdW", "program": "VASP 6.6.1", "values": {"formation energy": -2.332}, "volume_above_measured_percent": 3.6}, {"method": "optB86b-vdW", "program": "VASP 6.6.1", "values": {"formation energy": -2.448}, "volume_above_measured_percent": 0.0}, {"method": "optB88-vdW", "program": "VASP 6.6.1", "values": {"formation energy": -2.51}, "volume_above_measured_percent": 0.0}, {"method": "PBE+D3", "program": "our DFT code", "values": {"formation energy": -2.378}, "volume_above_measured_percent": 0.3, "vCPU_hours": 0.5, "longest_run": "Our DFT code, PBE+D3 single point with band energies (60 atoms, 18 k-points, bands at 72 k-points): 27 s on 16 vCPUs (AMD EPYC)"}, {"method": "rev-vdW-DF2", "program": "VASP 6.6.1", "values": {"formation energy": -2.442}, "volume_above_measured_percent": 0.3}, {"method": "revPBE+D3", "program": "our DFT code", "values": {"formation energy": -2.291}, "volume_above_measured_percent": 0.7, "vCPU_hours": 0.48, "longest_run": "Our DFT code, revPBE+D3 single point (60 atoms, 72 k-points): 25 s on 16 vCPUs (AMD EPYC)"}, {"method": "rVV10", "program": "VASP 6.6.1", "values": {"formation energy": -2.44}, "volume_above_measured_percent": 0.7}, {"method": "vdW-DF-cx", "program": "VASP 6.6.1", "values": {"formation energy": -2.403}, "volume_above_measured_percent": 0.9}, {"method": "vdW-DF2", "program": "VASP 6.6.1", "values": {"formation energy": -2.507}, "volume_above_measured_percent": 3.5}, {"method": "vdW-DF3-opt2", "program": "VASP 6.6.1", "values": {"formation energy": -2.471}, "volume_above_measured_percent": -0.5}], "meta-GGAs": [{"method": "LAK", "program": "VASP 6.6.1", "values": {"formation energy": -2.495}, "volume_above_measured_percent": -1.0}, {"method": "MS2", "program": "VASP 6.6.1", "values": {"formation energy": -2.384}, "volume_above_measured_percent": -0.6}, {"method": "r²SCAN", "program": "our DFT code", "values": {"formation energy": -2.513, "cohesive energy": 5.91}, "volume_above_measured_percent": -0.6, "vCPU_hours": 0.59, "longest_run": "Our DFT code, r²SCAN single point with band energies (60 atoms, 18 k-points, bands at 72 k-points): 29 s on 16 vCPUs (AMD EPYC)"}, {"method": "r²SCAN", "program": "VASP 6.6.1", "values": {"formation energy": -2.508, "cohesive energy": 5.88}, "volume_above_measured_percent": -0.6}, {"method": "r²SCAN+D3", "program": "our DFT code", "values": {"formation energy": -2.535}, "volume_above_measured_percent": -2.1, "vCPU_hours": 0.58, "longest_run": "Our DFT code, r²SCAN+D3 single point with band energies (60 atoms, 18 k-points, bands at 72 k-points): 22 s on 16 vCPUs (AMD EPYC)"}, {"method": "r²SCAN+D4", "program": "our DFT code", "values": {"formation energy": -2.534}, "volume_above_measured_percent": -1.8, "vCPU_hours": 0.7, "longest_run": "Our DFT code, r²SCAN+D4 single point (60 atoms, 18 k-points, spin-polarised): 40 s on 16 vCPUs (Intel Xeon)"}, {"method": "r²SCAN+rVV10", "program": "our DFT code", "values": {"formation energy": -2.544, "cohesive energy": 5.98}, "volume_above_measured_percent": -2.3, "vCPU_hours": 0.78, "longest_run": "Our DFT code, r²SCAN+rVV10 single point (60 atoms, 18 k-points, spin-polarised): 66 s on 16 vCPUs (Intel Xeon)"}, {"method": "SCAN", "program": "VASP 6.6.1", "values": {"formation energy": -2.539}, "volume_above_measured_percent": -1.5}], "hybrid functionals": [{"method": "B3LYP", "program": "our DFT code", "values": {"formation energy": -2.547}, "volume_above_measured_percent": 2.5, "vCPU_hours": 1.4, "longest_run": "Our DFT code, B3LYP relaxation (60 atoms, 6 k-points, 7 steps): 59 s on 16 vCPUs (AMD EPYC)"}, {"method": "HSE06", "program": "our DFT code", "values": {"formation energy": -2.444}, "volume_above_measured_percent": 0.8, "vCPU_hours": 1.3, "longest_run": "Our DFT code, HSE06 relaxation (60 atoms, 6 k-points, 7 steps): 62 s on 16 vCPUs (AMD EPYC)"}, {"method": "HSE06+D3", "program": "our DFT code", "values": {"formation energy": -2.479}, "volume_above_measured_percent": -2.5, "vCPU_hours": 1.6, "longest_run": "Our DFT code, HSE06+D3 relaxation (60 atoms, 6 k-points, 7 steps): 71 s on 16 vCPUs (AMD EPYC)"}, {"method": "HSEsol", "program": "our DFT code", "values": {"formation energy": -2.511}, "volume_above_measured_percent": -1.7, "vCPU_hours": 4.6, "longest_run": "Our DFT code, HSEsol relaxation (60 atoms, 6 k-points, 10 steps): 11 min on 16 vCPUs (AMD EPYC)"}, {"method": "PBE0", "program": "our DFT code", "values": {"formation energy": -2.447}, "volume_above_measured_percent": 0.7, "vCPU_hours": 1.7, "longest_run": "Our DFT code, PBE0 relaxation (60 atoms, 6 k-points, 7 steps): 2.6 min on 16 vCPUs (Intel Xeon)"}, {"method": "r²SCAN0", "program": "our DFT code", "values": {"formation energy": -2.568}, "volume_above_measured_percent": -1.9, "vCPU_hours": 1.3, "longest_run": "Our DFT code, r²SCAN0 relaxation (60 atoms, 6 k-points, 6 steps): 52 s on 16 vCPUs (AMD EPYC)"}, {"method": "r²SCANh", "program": "our DFT code", "values": {"formation energy": -2.536}, "volume_above_measured_percent": -1.1, "vCPU_hours": 1.3, "longest_run": "Our DFT code, r²SCANh single point with band energies (60 atoms, 12 k-points, bands at 1 k-point): 79 s on 16 vCPUs (AMD EPYC)"}]}, "without_a_value": [{"methods": ["AM05 in VASP"], "why": "It ran, and gave no value of this that we count. Its report says: Elemental O couldn't be calculated in AM05, so there is no formation energy."}, {"methods": ["revTPSS in VASP"], "why": "Our set-up doesn't run it."}, {"methods": ["OFR2 in VASP"], "why": "Our set-up doesn't run it."}]}